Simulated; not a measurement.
{"formula": "Sr2Cu3O4I2", "space_group": "I4/mmm", "property": "magnetic ground state among collinear orders", "method": {"name": "r²SCAN+U (U = 3 eV on Cu)", "program": "dft", "known_error": "It can choose the wrong order, or give one to a crystal that really has none, and on three antiferromagnets of divalent Cu in our tests, r²SCAN with a U made the strongest coupling 1.3 to 1.9 times the measured one. Its competing phases and elements may have used any of our builds. Put on one zero, their energies agreed within 0.13 meV per atom in nine of ten, but about one magnetic run in fifty ended in another state."}, "notes": ["The moments are spins alone, and a site's is that within a sphere whose radius is about 0.4 of its atom's shortest bond.", "A label such as Cu1 counts that element's sites, in the structure's order.", "The values with spin–orbit coupling rest on a further run, with no atom moved and the spins started along c. All the others leave it out.", "In our tests on ten oxides and oxychlorides of divalent Cu, the gap in r²SCAN with a U missed measured ones by 0.4 eV on average, and was from 1.0 too narrow to 0.4 too wide."], "caution": "Some of these results are doubtful; see the notes after them.", "values": {"magnetic_order": "ferrimagnetic", "kind_of_order_is_decided_in_this_method": false, "net_moment_μB_per_formula_unit": 1.0, "magnetisation_T": 0.053, "site_moments_μB": {"Cu1": 0.69, "Cu2": [0.6, -0.6], "O": 0.08}, "with_spin_orbit": {"sizes_of_spin_moments_μB": {"Cu": 0.63}, "net_spin_moment_μB_per_formula_unit": 1.0}, "without_it_on_the_same_k_points": {"sizes_of_spin_moments_μB": {"Cu": 0.63}, "net_spin_moment_μB_per_formula_unit": 1.0}, "list_of_orders": [{"order": "the ground state's order (spins opposed in half of the Cu1–Cu2 pairs at 2.78 Å, all of the Cu2–Cu2 pairs at 3.93 Å and all at 7.19 Å)", "energy_meV_per_magnetic_atom": -111}, {"order": "spins opposed in 3/4 of the Cu1–Cu2 pairs at 2.78 Å, half of the Cu2–Cu2 pairs at 3.93 Å and half at 7.19 Å", "energy_meV_per_magnetic_atom": -61}, {"order": "spins opposed in half of the Cu1–Cu2 pairs at 2.78 Å, half of the Cu2–Cu2 pairs at 3.93 Å and all at 7.19 Å", "energy_meV_per_magnetic_atom": -56}, {"order": "parallel spins", "energy_meV_per_magnetic_atom": 0}]}, "structure": {"cell": {"a": 5.542, "c": 14.409}, "sites": [["Sr", "4e", 0, 0, 0.3812], ["Cu", "2a", 0, 0, 0], ["Cu", "4c", 0, 0.5, 0], ["O", "8h", 0.25, 0.25, 0], ["I", "4d", 0, 0.5, 0.25]], "relaxed_in": "r²SCAN+U (U = 3 eV on Cu)", "starting_structure": "a guess, made by putting other elements into a known structure and scaling its cell"}, "ground_state": {"method": "r²SCAN+U", "program": "dft", "energy_above_hull_meV_per_atom": 12}, "notes_on_the_results": {"notes": ["By their coarse meshes of k-points, the list's energies can be several meV off.", "The magnetic order is undecided, since most of the net moment is that of Cu spins, alone or in chains or layers, on which the other spins' couplings largely cancel, and no order was obtained that differs only in that these alternate. The values are for the one that ends lowest. Spins are opposed in half of the Cu1–Cu2 pairs at 2.77 Å and in all of the Cu2–Cu2 pairs at 3.92 Å. The pairs that O bridges at over 140° are Cu–O–Cu at 3.92 Å (180°), all opposed.", "This is the lowest state found from nine collinear starts. The list's distances and energies, per Cu, are from rougher runs with fewer k-points, on the structure relaxed from parallel spins. With the two compared states relaxed and with the full k-points, this state lies 113 meV per Cu below parallel spins. The list leaves out further states, from −56 up. In the list, the state at 0 is a metal.", "The electrons with a U may settle in several states, and this is the lowest that a search found in this cell."]}}